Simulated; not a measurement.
{"formula": "CaPd3P", "space_group": "Aea2", "property": "surface energy and work function", "of": {"face": "(1 0 0)", "termination": "half a plane of Ca, with Pd at 0.39 Å beneath it as cut"}, "method": {"name": "r²SCAN on a slab", "program": "dft", "known_error": "In our r²SCAN tests, work functions were 0.2 eV too low on average and up to 0.7 (37 faces of 16 crystals), and five elements' mean surface energies within 21% of measurement; compounds' are untested."}, "notes": ["The surface stress is rough: in our test on one face of a metal, it went from 0.8 to 1.9 N/m with the mesh and the thickness.", "The cut leaves half of one plane on each side, and a face that ends in a whole plane can have very different values.", "The cut breaks 29.9 Ca–Pd (2.98 to 3.43 Å), 10.0 Pd–Pd (2.83 to 3.07 Å), 5.0 Ca–P (3.04 to 3.21 Å) and 5.0 Pd–P (2.30 Å) bonds per nm², for the two new faces together.", "The slab is bare and stoichiometric. A learned potential (PET-OMat) chose its cut and starting positions, from which r²SCAN relaxed it. A reconstruction may have been missed, and no other thickness was tried."], "structure": {"cell": {"a": 8.895, "b": 9.136, "c": 8.773}, "sites": [["Ca", "4a", 0, 0, 0], ["Ca", "4a", 0, 0, 0.449], ["Pd", "8b", 0.0434, 0.219, 0.7096], ["Pd", "8b", 0.2161, 0.2524, 0.9809], ["Pd", "8b", 0.2221, 0.4497, 0.2298], ["P", "8b", 0.1946, 0.1865, 0.2399]], "relaxed_in": "r²SCAN", "starting_structure": "a calculated one from the Open Quantum Materials Database", "slab": {"atoms": 80, "thickness_A": 17.8, "surface_cell": {"a": 8.77, "b": 9.14, "gamma": 90.0}}}, "values": {"surface_energy_J_per_m2": 1.36, "work_function_eV": 3.06, "tensile_surface_stress_averaged_over_directions_N_per_m": 0.8, "outer_atoms_move_out_from_slab_middle_A": {"Ca": -0.56}}, "ground_state": {"method": "r²SCAN", "program": "dft", "energy_above_hull_meV_per_atom": 0, "magnetic_order": "none"}, "notes_on_the_results": {"notes": ["Another cut of this face gives 1.36 J/m², as the mean of its two sides."]}, "run_times": {"this_property": ["The learned potential PET-OMat, first guess at the structure, which DFT may not use (20 atoms): 8 s on 4 vCPUs (AMD EPYC).", "The learned potential PET-OMat, screening and relaxations of candidate slabs, 3 runs (at most 112 atoms): from 1.7 min (1 face) to 3.4 min (12 faces) on 16 vCPUs, summing to 7.3 min.", "r²SCAN relaxation in a fixed cell, 6 runs (cell with vacuum): from 80 s (40 atoms, 30 k-points, 6 steps) to 5.3 min (80 atoms, 20 k-points, 6 steps) on 16 vCPUs, summing to 18 min.", "r²SCAN single point, 10 runs: from 29 s (20 atoms, 648 k-points) to 5.3 min (80 atoms, 42 k-points, cell with vacuum) on 16 vCPUs, summing to 23 min.", "Together these used 13 vCPU-hours.", "These runs were for 6 cuts of its faces together."]}}